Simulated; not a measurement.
{"series": "Ions by the loss of H from SnH₃₋ₙ(OH)ₙ, in the gas", "what_changes": "the number of H ligands that OH replaces, n", "about": "These values are gathered from the members' own records, and the series may have further members that aren't given here. A pair of members is compared in the methods that have both. The methods disagree on it if two put it in opposite orders, each by more than any stated margin, and it's otherwise too close to tell if one is within that margin. Signs are counted likewise. A percentage is null where the mean size is within the margin. Agreement between methods doesn't show that they're right.", "quantities": [{"quantity": "the threshold at 0 K of dissociative attachment, with the electron on what is lost, in eV", "methods_and_checks": ["A threshold is the least energy that an electron has to bring for the parts at rest, with no barrier or resonance calculated, and a negative one means that the step gives out energy. Single points in PySCF, in a triple-zeta basis with diffuse functions (quadruple zeta for CCSD(T)), on ωB97X-D3(BJ) structures, with a shared spin–orbit shift and, unless the value is vertical, zero-point energy. A member may never have been made. Each ion has the lowest form that any start reached. Other isomers weren't searched for, and may lie lower. Thresholds of attachment aren't checked against measurements."], "members": [{"member": "e⁻ + SnH3 → SnH2 + H⁻", "ωB97M-V": 1.27, "PBE0-D3(BJ)": 1.45, "r²SCAN-D4": 1.48, "B2GP-PLYP-D3(BJ)": 1.43, "CCSD(T)": 1.29}, {"member": "e⁻ + SnH2(OH) → SnH(OH) + H⁻", "ωB97M-V": 0.74, "PBE0-D3(BJ)": 0.92, "r²SCAN-D4": 0.93, "B2GP-PLYP-D3(BJ)": 0.88, "CCSD(T)": 0.75}, {"member": "e⁻ + SnH(OH)2 → Sn(OH)2 + H⁻", "ωB97M-V": 0.15, "PBE0-D3(BJ)": 0.34, "r²SCAN-D4": 0.34, "B2GP-PLYP-D3(BJ)": 0.26, "CCSD(T)": 0.15}], "agreement": {"margin": 0.05, "all methods": {"on_each_member's_sign": {"agree": 3, "disagree": 0}, "on_each_pair's_order": {"agree": 3, "disagree": 0}}, "PBE0-D3(BJ) against ωB97M-V": {"on_each_member's_sign": {"agree": 3, "disagree": 0}, "on_each_pair's_order": {"agree": 3, "disagree": 0}, "mean_difference": 0.183, "mean_absolute_difference_as_percent_of_the_mean_size": 25.5, "mean_absolute_difference_in_changes_between_members_as_percent_of_their_mean_size": 0.9}, "r²SCAN-D4 against ωB97M-V": {"on_each_member's_sign": {"agree": 3, "disagree": 0}, "on_each_pair's_order": {"agree": 3, "disagree": 0}, "mean_difference": 0.197, "mean_absolute_difference_as_percent_of_the_mean_size": 27.3, "mean_absolute_difference_in_changes_between_members_as_percent_of_their_mean_size": 1.8}, "B2GP-PLYP-D3(BJ) against ωB97M-V": {"on_each_member's_sign": {"agree": 3, "disagree": 0}, "on_each_pair's_order": {"agree": 3, "disagree": 0}, "mean_difference": 0.137, "mean_absolute_difference_as_percent_of_the_mean_size": 19.0, "mean_absolute_difference_in_changes_between_members_as_percent_of_their_mean_size": 4.5}, "CCSD(T) against ωB97M-V": {"on_each_member's_sign": {"agree": 3, "disagree": 0}, "on_each_pair's_order": {"agree": 3, "disagree": 0}, "mean_difference": 0.01, "mean_absolute_difference_as_percent_of_the_mean_size": 1.4, "mean_absolute_difference_in_changes_between_members_as_percent_of_their_mean_size": 1.8}}}, {"quantity": "the threshold at 0 K of dissociative ionisation, in eV", "methods_and_checks": ["A threshold is the least energy that an electron has to bring for the parts at rest, with no barrier or resonance calculated, and a negative one means that the step gives out energy. Single points in PySCF, in a triple-zeta basis with diffuse functions (quadruple zeta for CCSD(T)), on ωB97X-D3(BJ) structures, with a shared spin–orbit shift and, unless the value is vertical, zero-point energy. A member may never have been made. Each ion has the lowest form that any start reached. Other isomers weren't searched for, and may lie lower. The check that follows covers only the members that are marked as within it. On 16 measured thresholds of dissociative ionisation (of halomethanes, three hydrides and three carbonyls), ωB97M-V is off by a mean of 0.25 eV (2.1%), which passes the limit of 3% that was set beforehand, as do its trends."], "members": [{"member": "e⁻ + SnH3 → SnH2⁺ (as loosely held pieces) + H + 2 e⁻", "note": "SnH2⁺ has 2 stretched or broken Sn–H bonds (2.47 Å) and 1 new H–H contact at a bonding distance (0.76 Å). Without the long bonds, its pieces are Sn (Hirshfeld charge +0.86) and H2 (Hirshfeld charge +0.14). So this value isn't comparable with an intact ion's.", "ωB97M-V": 9.75, "PBE0-D3(BJ)": 9.78, "r²SCAN-D4": 9.97, "B2GP-PLYP-D3(BJ)": 9.56, "CCSD(T)": 9.76}, {"member": "e⁻ + SnH(OH)2 → Sn(OH)2⁺ + H + 2 e⁻", "ωB97M-V": 10.38, "PBE0-D3(BJ)": 10.25, "r²SCAN-D4": 10.28, "B2GP-PLYP-D3(BJ)": 10.27, "CCSD(T)": 10.43}], "agreement": {"margin": 0.05, "all methods": {"on_each_member's_sign": {"agree": 2, "disagree": 0}, "on_each_pair's_order": {"agree": 1, "disagree": 0}}, "PBE0-D3(BJ) against ωB97M-V": {"on_each_member's_sign": {"agree": 2, "disagree": 0}, "on_each_pair's_order": {"agree": 1, "disagree": 0}, "mean_difference": -0.05, "mean_absolute_difference_as_percent_of_the_mean_size": 0.8, "mean_absolute_difference_in_changes_between_members_as_percent_of_their_mean_size": 25.4}, "r²SCAN-D4 against ωB97M-V": {"on_each_member's_sign": {"agree": 2, "disagree": 0}, "on_each_pair's_order": {"agree": 1, "disagree": 0}, "mean_difference": 0.06, "mean_absolute_difference_as_percent_of_the_mean_size": 1.6, "mean_absolute_difference_in_changes_between_members_as_percent_of_their_mean_size": 50.8}, "B2GP-PLYP-D3(BJ) against ωB97M-V": {"on_each_member's_sign": {"agree": 2, "disagree": 0}, "on_each_pair's_order": {"agree": 1, "disagree": 0}, "mean_difference": -0.15, "mean_absolute_difference_as_percent_of_the_mean_size": 1.5, "mean_absolute_difference_in_changes_between_members_as_percent_of_their_mean_size": 12.7}, "CCSD(T) against ωB97M-V": {"on_each_member's_sign": {"agree": 2, "disagree": 0}, "on_each_pair's_order": {"agree": 1, "disagree": 0}, "mean_difference": 0.03, "mean_absolute_difference_as_percent_of_the_mean_size": 0.3, "mean_absolute_difference_in_changes_between_members_as_percent_of_their_mean_size": 6.3}}}, {"quantity": "the threshold at 0 K of dissociative attachment, with the electron on what remains, in eV", "methods_and_checks": ["A threshold is the least energy that an electron has to bring for the parts at rest, with no barrier or resonance calculated, and a negative one means that the step gives out energy. Single points in PySCF, in a triple-zeta basis with diffuse functions (quadruple zeta for CCSD(T)), on ωB97X-D3(BJ) structures, with a shared spin–orbit shift and, unless the value is vertical, zero-point energy. A member may never have been made. Each ion has the lowest form that any start reached. Other isomers weren't searched for, and may lie lower. Thresholds of attachment aren't checked against measurements."], "members": [{"member": "e⁻ + SnH3 → SnH2⁻ + H", "ωB97M-V": 0.9, "PBE0-D3(BJ)": 0.8, "r²SCAN-D4": 0.81, "B2GP-PLYP-D3(BJ)": 0.83, "CCSD(T)": 0.84}, {"member": "e⁻ + SnH(OH)2 → Sn(OH)2⁻ + H", "ωB97M-V": 0.4, "PBE0-D3(BJ)": 0.35, "r²SCAN-D4": 0.41, "B2GP-PLYP-D3(BJ)": 0.29, "CCSD(T)": 0.34}], "agreement": {"margin": 0.05, "all methods": {"on_each_member's_sign": {"agree": 2, "disagree": 0}, "on_each_pair's_order": {"agree": 1, "disagree": 0}}, "PBE0-D3(BJ) against ωB97M-V": {"on_each_member's_sign": {"agree": 2, "disagree": 0}, "on_each_pair's_order": {"agree": 1, "disagree": 0}, "mean_difference": -0.075, "mean_absolute_difference_as_percent_of_the_mean_size": 11.5, "mean_absolute_difference_in_changes_between_members_as_percent_of_their_mean_size": 10.0}, "r²SCAN-D4 against ωB97M-V": {"on_each_member's_sign": {"agree": 2, "disagree": 0}, "on_each_pair's_order": {"agree": 1, "disagree": 0}, "mean_difference": -0.04, "mean_absolute_difference_as_percent_of_the_mean_size": 7.7, "mean_absolute_difference_in_changes_between_members_as_percent_of_their_mean_size": 20.0}, "B2GP-PLYP-D3(BJ) against ωB97M-V": {"on_each_member's_sign": {"agree": 2, "disagree": 0}, "on_each_pair's_order": {"agree": 1, "disagree": 0}, "mean_difference": -0.09, "mean_absolute_difference_as_percent_of_the_mean_size": 13.8, "mean_absolute_difference_in_changes_between_members_as_percent_of_their_mean_size": 8.0}, "CCSD(T) against ωB97M-V": {"on_each_member's_sign": {"agree": 2, "disagree": 0}, "on_each_pair's_order": {"agree": 1, "disagree": 0}, "mean_difference": -0.06, "mean_absolute_difference_as_percent_of_the_mean_size": 9.2, "mean_absolute_difference_in_changes_between_members_as_percent_of_their_mean_size": 0.0}}}]}